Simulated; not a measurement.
{"formula": "Bi3RhO7", "space_group": "C222_1", "property": "plasma frequency and Fermi velocity", "method": {"name": "r²SCAN", "program": "The DFT code and BoltzTraP2 26.3.1", "known_error": "In our tests on 28 metals, its plasma frequencies missed the measured ones by 13% in the median and were mostly too high, most of all in the magnets Fe and FeSn, at 1.7 and 2.6 times the measured."}, "notes": ["BoltzTraP2 interpolated the bands from 317 irreducible k-points. The sums over the Fermi surface are at 300 K, without spin–orbit coupling. The plasma frequency is Drude's, unscreened. All electrons are taken to have one mean free path λ, which isn't calculated. Correlations that make electrons heavier are left out."], "structure": {"cell": {"a": 7.725, "b": 10.521, "c": 7.452}, "sites": [["Bi", "4a", 0.0268, 0, 0], ["Bi", "8c", 0.233, 0.2676, 0.7556], ["Rh", "4a", 0.4998, 0, 0], ["O", "4b", 0, 0.14, 0.25], ["O", "4b", 0, 0.5638, 0.25], ["O", "4b", 0, 0.8578, 0.25], ["O", "8c", 0.1876, 0.3721, 0.0326], ["O", "8c", 0.1991, 0.3775, 0.4696]], "relaxed_in": "r²SCAN", "starting_structure": "a calculated one from the Alexandria database"}, "values": {"plasma_frequency_eV": 1.9, "rms_fermi_velocity_1e5_m_per_s": 1.97, "resistivity_times_mean_free_path_1e-16_ohm_m2": 30.0, "lowest_plasma_frequency_eV": 1.55, "highest_plasma_frequency_eV": 2.09, "resistivity_times_mean_free_path_along_best_axis_1e-16_ohm_m2": 26.7, "resistivity_times_mean_free_path_along_worst_axis_1e-16_ohm_m2": 38.9}, "ground_state": {"method": "r²SCAN", "program": "dft", "energy_above_hull_meV_per_atom": 44, "magnetic_order": "none"}, "notes_on_the_results": {"notes": ["The plasma frequency is 2.09 eV along c, 2.01 along b and 1.55 along a, with a root mean square of 1.90. On their own k-mesh, these sums have 0.49 states per eV and atom at the Fermi level.", "The resistivity times λ is 26.7 × 10⁻¹⁶ Ω m² along c, 27.0 along b and 38.9 along a, with a harmonic mean of 30.0."]}, "run_times": {"this_property": ["r²SCAN single point with band energies, 5 runs (22 atoms, 144 k-points): from 28 s (bands at 58 k-points) to 84 s (bands at 320 k-points) on 16 vCPUs (AMD EPYC), summing to 4.7 min.", "BoltzTraP2, band interpolation and Boltzmann transport, 3 runs (22 atoms, 6 bands): from 3 s (124 irreducible k-points) to 5 s (317 irreducible k-points) on 4 vCPUs (AMD EPYC), summing to 12 s.", "Together these used 76 vCPU-minutes."]}}